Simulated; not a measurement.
{"formula": "Cs2Ag2ZrSe4", "space_group": "C222", "property": "orbital make-up of the electronic states", "method": {"name": "r²SCAN+rVV10, with Löwdin's projections of the states", "program": "our DFT code", "known_error": "In our tests on 61 crystals, our DFT code and VASP agreed within 0.05 eV on a centre and 1 point on a share nine times in ten, but another choice of orbitals often changes a share by 10 to 60% of itself, and typically moves a centre by 0.1 eV, or by 0.3 for an early metal's d and 0.7 for a metal's p."}, "notes": ["Our DFT code projects the states on free atoms' orbitals, made orthogonal by Löwdin's method, and our own script averages over energy, so counts and shares are approximate.", "A shell's centre is the mean energy of the middle 80% of its filled states, over all its element's atoms, and its marks are the means around their 10% and 90% points. Its count includes its share of the bonds, so a formally empty shell has one too.", "Energies are from the valence-band top, and states are counted down to −12 eV, or −17 for Cs 5p, Zr 4d and Se 4p. A shell may have gaps between its marks, so its centre is a mean and needn't be a level. Weight in a distant band can pull a mark far out, and the centre too.", "The shares of the highest filled and the lowest empty state are means over any states that are degenerate with them. Those within 0.3 eV can differ, since a flatter band nearby can outweigh that state.", "The empty d shell of Cs isn't projected on, so the other atoms' shares take in part of that weight.", "These states are calculated without spin–orbit coupling, which would split Cs 5p and Se 4p.", "The remaining notes are on the crystal's structure and ground state.", "r²SCAN+rVV10 puts Cu's and Ag's filled d levels too high, so such a compound's gap is typically 0.6 to 1.1 eV too narrow, and can close."], "caution": "Some of these results are doubtful; see the notes after them.", "structure": {"cell": {"a": 6.268, "b": 14.301, "c": 6.261}, "sites": [["Cs", "4k", 0.25, 0.25, 0.2692], ["Ag", "2a", 0, 0, 0], ["Ag", "2c", 0.5, 0, 0.5], ["Zr", "2b", 0, 0.5, 0], ["Se", "8l", 0.2336, 0.3952, 0.768]], "relaxed_in": "r²SCAN+rVV10", "starting_structure": "a calculated one, made by putting other elements into a structure from the Materials Project or the Crystallography Open Database and relaxing it with the learned potential PET-OMat"}, "values": {"filled_shells": {"Cs 5p": {"electrons_per_atom": 6.0, "centre_eV": -8.29, "lower_mark_eV": -8.5, "upper_mark_eV": -8.1}, "Ag 4d": {"electrons_per_atom": 9.8, "centre_eV": -3.45, "lower_mark_eV": -4.2, "upper_mark_eV": -1.5}, "Zr 4d": {"electrons_per_atom": 2.9, "centre_eV": null, "lower_mark_eV": null, "upper_mark_eV": -1.1}, "Se 4p": {"electrons_per_atom": 4.8, "centre_eV": -1.98, "lower_mark_eV": -4.0, "upper_mark_eV": -0.4}}, "shares_within_0.3_eV_of_the_valence_band_top_percent": {"Se 4p": 78, "Ag 4d": 18, "Zr 4d": 2, "the rest": 3}, "shares_within_0.3_eV_of_the_conduction_band_bottom_percent": {"Zr 4d": 44, "Se 4p": 14, "Ag 4d": 1, "the rest": 41}, "shares_of_the_highest_filled_state_percent": {"Se 4p": 76, "Ag 4d": 22, "the rest": 2}, "shares_of_the_lowest_empty_state_percent": {"Zr 4d": 50, "Se 4p": 13, "Ag 4d": 1, "the rest": 36}}, "ground_state": {"method": "r²SCAN+rVV10", "program": "our DFT code", "energy_above_hull_meV_per_atom": 0, "magnetic_order": "none"}, "notes_on_the_results": {"notes": ["Part of Zr 4d lies far down, among the s bands, which pull its lower mark down to −7.8 eV, and can pull its centre too, which comes out at −2.26 eV, so neither is given as a value.", "The highest energy at which Cs 5p holds most of the states is −8.02 eV, and the next band begins 3.50 eV above that.", "The rest of the states lies in shells that aren't named, such as most elements' outer s, or in no orbital, as between the atoms. At the conduction-band bottom it is so large that the named shells are a poor description. Most metals' empty p shells aren't projected on, so their neighbours' counts and shares take in part of that weight."]}, "run_times": {"this_property": ["Our DFT code, r²SCAN+rVV10 single point with density of states (9 atoms, 100 k-points, 900-point k-mesh for the density of states): 32 s on 16 vCPUs (AMD EPYC)."]}}